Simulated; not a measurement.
{"formula": "Li2B4O7", "space_group": "I4_1cd", "property": "large polarons", "method": {"name": "r²SCAN, by Fröhlich's model and Feynman's solution of it, from the band masses, the Born charges and the vibrations at Γ", "program": "dft", "known_error": "In our tests on six simple semiconductors and halides, the electrons' coupling lay within 20% of the value that follows from measurements in five (listed by Devreese, arXiv:cond-mat/0004497) and was half of it in CuCl (whose measured phonon we took from memory), and holes, edges of d or f bands and compounds of Pb, Bi or Po weren't tested."}, "notes": ["Masses are in electron masses, at the polar phonons' energy from each band edge, and α is the Fröhlich coupling. The model leaves out short-range forces, which can trap a carrier whatever its α.", "Here k is in the reciprocal vectors of the cell that is given.", "The remaining notes are on the crystal's structure and ground state.", "The gap in r²SCAN is typically 20 to 30% too narrow, by our tests."], "caution": "Some of these results are doubtful; see the notes after them.", "values": {"electron_frohlich_coupling": 2.58, "electron_polaron_binding_meV": 235, "electron_polaron_mass_m_e": 1.1, "hole_frohlich_coupling": 8.47, "hole_polaron_binding_meV": null, "hole_polaron_mass_m_e": null, "mean_longitudinal_polar_phonon_meV": 88}, "structure": {"cell": {"a": 9.443, "c": 10.471}, "sites": [["Li", "16b", 0.1569, 0.1727, 0], ["B", "16b", 0.0521, 0.1128, 0.7409], ["B", "16b", 0.0853, 0.3317, 0.6093], ["O", "8a", 0, 0, 0.1613], ["O", "16b", 0.058, 0.3438, 0.089], ["O", "16b", 0.0689, 0.1778, 0.3134], ["O", "16b", 0.1362, 0.2193, 0.6753]], "relaxed_in": "r²SCAN", "starting_structure": "a measured one from the Crystallography Open Database"}, "ground_state": {"method": "r²SCAN", "program": "dft", "energy_above_hull_meV_per_atom": 1, "magnetic_order": "none"}, "notes_on_the_results": {"notes": ["ε∞ is 2.51 and ε₀ is 6.17, and 1/ε∞ − 1/ε₀, as a mean over directions, is 0.236. The longitudinal polar modes that screen most lie between 30 and 184 meV. One mean stands for them only roughly.", "Electrons, at Γ: the conductivity mass is 0.68, and α uses ⟨√m⟩² = 0.68. Summed over the polar modes, α is 2.58, and with a mean phonon of 88 meV the length √(ħ/2mω) is 8.0 Å. The polaron is bound by 235 meV, and its mass is 1.1.", "Holes, at the zone-boundary point k = (0, 0, 1): the conductivity mass is 6.4, and α uses ⟨√m⟩² = 7.3, over 2 bands. Summed over the polar modes, α is 8.47, and with a mean phonon of 87 meV the length √(ħ/2mω) is 2.5 Å. The polaron is bound by 919 meV, and its mass is 450. The bands' mixing, which is left out, would make the polaron heavier. By direction and band, the masses run from about 3.7 to 13 or more, so one mass stands for them only roughly. The polaron's binding and mass count as no value, since so strongly coupled a carrier may well trap itself and hop, which a large polaron's model doesn't describe.", "The remaining notes are on the crystal's structure and ground state.", "Learned potentials relaxed some other structures of this formula and put them higher, and DFT didn't calculate them, so one may still be lower."]}, "run_times": {"this_property": ["r²SCAN DFPT Γ-point phonons, permittivity and Born charges with their ground state (52 atoms, 3×3×3 k-mesh, further k-points of its own for the field's response): 61 s on 16 vCPUs (AMD EPYC).", "r²SCAN single point with band energies, 2 runs (52 atoms, 3×3×3 k-mesh, bands at 49 k-points): 17 to 35 s each on 16 vCPUs.", "Together these used 30 vCPU-minutes."]}}